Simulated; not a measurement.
{"material": "AlN with Ca on 8.33% of the cation sites and Si on 8.33% of the cation sites, as a (0001) film at -1% biaxial strain", "series": ["AlN with 4 X on cation sites and 4 Si on cation sites, in a cell of 48 formula units, as a film at -1% strain: the element X changes", "AlN with 4 Ca on cation sites and 4 X on cation sites, in a cell of 48 formula units, as a film at -1% strain: the element X changes", "AlN with 4 Ca on cation sites and 4 Si on cation sites, in a cell of 48 formula units, as a film: the strain changes", "AlN with n Ca on cation sites and n Si on cation sites, in a cell of 48 formula units, as a film at -1% strain: the number n changes"], "method": "Plane-wave PAW DFT in our DFT code, with static nuclei, in a neutral periodic cell of 48 formula units, Al40Ca4Si4N48. Structures were searched with the learned potential PET-MAD, which also proposed the steps, and relaxed on r²SCAN+rVV10's forces at the k-point (¼, ¼, ¼). Values in r²SCAN, PBEsol and LDA are each relaxed again in that functional, on its own lattice, and HSE06's are single points on the r²SCAN+rVV10 structures. Energies, gaps and charges are taken on four k-points that include Γ, after a search for lower electronic states, which also tries spin in the main method, and in the others if the gap is narrow. A gap is between the last filled and the first empty level there, a defect's included. The smooth cutoff is centred at 570 eV, or 510 eV in HSE06. The film is a bulk cell with no surfaces, whose plane is held at this strain from the same composition's stress-free wurtzite phase (positive is tensile). Its height is free. The cations are in one fixed quasi-random arrangement. Coordinations are Hoppe's effective ones, with their weighted bond lengths. The layered structure is the wurtzite's own cell, relaxed with each column's mean buckling held at zero, so it needn't be a minimum. Two cells' levels are lined up by the mean electrostatic potential at their N atoms. There is no vibrational, surface or interface energy.", "known_errors": ["The checks against measurements give mean differences, for r²SCAN+rVV10 unless another method is named. Our marks were set beforehand. A value's is in brackets, and changes between compositions or stresses have to be within 50% of their size, with 80% going the right way.", "The lattice constant a, against AlScN and GaScN films: 0.8% off on 13 values (mark 1%); the changes are 31% off; 9 of 9 go the right way. This met our marks.", "The ratio c/a, against AlScN, AlBN, GaScN and ZnMgO films: 0.9% off on 20 values (mark 1.5%); the changes are 33% off; 12 of 12 go the right way. This met our marks.", "The HSE06 gap, against AlScN, AlBN, AlYN and ZnMgO films: 12% off on 13 values (mark 10%); the changes are 39% off; 7 of 8 go the right way. This missed our marks.", "The dopant's share past which rock salt is lower than wurtzite, against where it first appears in films: 33% off on 4 values (mark 25%). This missed our marks. It's 49% against 35 to 40% in AlScN, 37% against 58% in ZnMgO, and 19% against 30% in AlCrN.", "Other dopants weren't checked, nor the effects of vacancies or strain.", "VASP's r²SCAN+rVV10 differs by 1% on 7 energies (of 339 meV per formula unit on average).", "In undoped crystals, on 33 energies (of 350 meV per formula unit on average), the differences from the RPA are 3% for r²SCAN+rVV10, 5% for r²SCAN, 9% for PBEsol, 6% for LDA and 4% for HSE06.", "A doped cell's stress-free phases are searched twice, the second time harder. So a lower form may remain.", "Another quasi-random arrangement of the dopants changed 36 energies between phases by 5% on average, and 27 meV per formula unit at most."], "energy_over_the_wurtzite_phase_meV_per_formula_unit": {"layered hexagonal (held flat)": {"r²SCAN+rVV10": 547.6, "r²SCAN": 550.3, "PBEsol": 498.7, "LDA": 509.3, "HSE06": 543.5, "methods_agree_on_the_sign": "yes"}}, "lowest_of_these": {"r²SCAN+rVV10": "wurtzite", "r²SCAN": "wurtzite", "PBEsol": "wurtzite", "LDA": "wurtzite", "HSE06": "wurtzite"}, "changes": {"from": "AlN with Ca on 8.33% of the cation sites and Si on 8.33% of the cation sites, as a (0001) film at 0% biaxial strain", "the layered hexagonal (held flat) phase's energy over the wurtzite phase's, in meV per formula unit": {"r²SCAN+rVV10": 80.1, "r²SCAN": 77.9, "PBEsol": 79.1, "LDA": 83.0, "HSE06": 79.4, "methods_agree_on_the_sign": "yes"}, "the wurtzite phase's gap, in eV": {"r²SCAN+rVV10": 0.08, "r²SCAN": 0.08, "PBEsol": 0.07, "LDA": 0.07, "HSE06": 0.08, "methods_agree_on_the_sign": "yes"}, "the wurtzite phase's last filled and first empty levels, in eV": {"HSE06": [0.0, 0.08]}}, "phases": {"wurtzite": {"search": "PET-MAD relaxed 17 starts, of which 17 kept this phase, and r²SCAN+rVV10 refined 1.", "r²SCAN+rVV10": {"a_A": 3.109, "c_A": 5.067, "c_over_a": 1.63, "mean_u": 0.3787, "least_and_most_buckling_of_a_column_A": [0.4, 0.74], "volume_per_cation_site_A3": 21.21, "by_element": {"Al": {"coordination": 3.9, "bond_A": 1.883, "bader_charge_e": 2.5}, "Ca": {"coordination": 4.0, "bond_A": 2.21, "bader_charge_e": 1.41}, "Si": {"coordination": 3.9, "bond_A": 1.78, "bader_charge_e": 3.14}, "N": {"coordination": 3.7, "bond_A": 1.875, "bader_charge_e": -2.46}}, "mean_stress_in_the_plane_GPa": -4.3}, "r²SCAN": {"a_A": 3.113, "c_A": 5.074}, "PBEsol": {"a_A": 3.117, "c_A": 5.075}, "LDA": {"a_A": 3.092, "c_A": 5.035}, "gap_eV": {"r²SCAN+rVV10": 3.68, "r²SCAN": 3.68, "PBEsol": 3.03, "LDA": 3.26, "HSE06": 4.47}}, "layered hexagonal (held flat)": {"r²SCAN+rVV10": {"a_A": 3.109, "c_A": 4.554, "c_over_a": 1.465, "mean_u": 0.5, "least_and_most_buckling_of_a_column_A": [0.0, 0.0], "volume_per_cation_site_A3": 19.07, "by_element": {"Al": {"coordination": 3.3, "bond_A": 1.803, "bader_charge_e": 2.52}, "Ca": {"coordination": 4.2, "bond_A": 2.109, "bader_charge_e": 1.33}, "Si": {"coordination": 3.4, "bond_A": 1.725, "bader_charge_e": 3.17}, "N": {"coordination": 3.2, "bond_A": 1.799, "bader_charge_e": -2.47}}, "mean_stress_in_the_plane_GPa": -39.0}, "r²SCAN": {"a_A": 3.113, "c_A": 4.579}, "PBEsol": {"a_A": 3.117, "c_A": 4.53}, "LDA": {"a_A": 3.092, "c_A": 4.476}, "gap_eV": {"r²SCAN+rVV10": 3.58, "r²SCAN": 3.56, "PBEsol": 2.96, "LDA": 3.11, "HSE06": 4.27}, "last_filled_and_first_empty_levels'_shifts_from_the_wurtzite_phase_eV": {"HSE06": [0.77, 0.57]}}}, "r²SCAN+rVV10_structure_of_the_wurtzite_phase": {"cell_A": [[9.328, 0.0, 0.0], [0.0, 10.771, 0.0], [0.0, 0.0, 10.134]], "fractional_positions": {"Al": "0.0002 0.9982 0.9993; 0.1655 0.2490 0.9962; 0.0000 0.1672 0.2479; 0.1617 0.4123 0.2523; 0.9993 0.9994 0.4995; 0.1663 0.2535 0.4999; 0.9968 0.1674 0.7483; 0.1654 0.4126 0.7432; 0.0032 0.4992 0.9956; 0.1672 0.7491 0.0061; 0.9973 0.6640 0.2538; 0.1649 0.9178 0.2482; 0.9991 0.5017 0.5030; 0.1549 0.7517 0.4982; 0.9990 0.6681 0.7495; 0.1584 0.9169 0.7574; 0.3328 0.9951 0.9923; 0.5000 0.2554 0.0078; 0.3315 0.1682 0.2446; 0.4990 0.4167 0.2408; 0.4949 0.2520 0.4939; 0.3330 0.1599 0.7548; 0.3273 0.5007 0.0143; 0.4988 0.7419 0.0041; 0.5044 0.9195 0.2524; 0.5091 0.7497 0.4958; 0.5024 0.9126 0.7542; 0.8312 0.2594 0.9926; 0.6658 0.1669 0.2567; 0.6678 0.9983 0.5024; 0.8341 0.2485 0.4985; 0.6650 0.1689 0.7404; 0.8366 0.4198 0.7470; 0.6717 0.5034 0.0042; 0.8362 0.7477 0.9947; 0.8319 0.9195 0.2577; 0.6683 0.5009 0.4965; 0.8353 0.7514 0.5026; 0.6747 0.6693 0.7452; 0.8401 0.9146 0.7466", "Ca": "0.3326 0.0051 0.5063; 0.5036 0.4085 0.7615; 0.3337 0.6696 0.7522; 0.6697 0.0081 0.9884", "Si": "0.3313 0.6622 0.2531; 0.3292 0.4955 0.4931; 0.8370 0.4170 0.2518; 0.6716 0.6657 0.2551", "N": "0.9959 0.0007 0.1877; 0.1629 0.2519 0.1833; 0.0003 0.1688 0.4357; 0.1662 0.4234 0.4365; 0.0001 0.0055 0.6869; 0.1650 0.2456 0.6896; 0.9953 0.1678 0.9393; 0.1698 0.4163 0.9370; 0.9910 0.4949 0.1913; 0.1738 0.7416 0.1989; 0.9941 0.6617 0.4369; 0.1443 0.9061 0.4262; 0.0022 0.4999 0.6890; 0.1425 0.7625 0.6789; 0.0042 0.6632 0.9434; 0.1632 0.9133 0.9488; 0.3346 0.9976 0.1890; 0.5031 0.2489 0.1938; 0.3278 0.1948 0.4221; 0.4940 0.4267 0.4348; 0.3295 0.9928 0.7252; 0.4931 0.2228 0.6716; 0.3358 0.1697 0.9453; 0.4985 0.4259 0.9887; 0.3247 0.5061 0.2043; 0.5032 0.7324 0.2011; 0.3323 0.6579 0.4320; 0.5198 0.9051 0.4308; 0.3155 0.4866 0.6568; 0.5266 0.7580 0.6740; 0.3301 0.6622 0.9724; 0.4833 0.8965 0.9387; 0.6702 0.0030 0.2079; 0.8310 0.2637 0.1902; 0.6673 0.1698 0.4416; 0.8353 0.4153 0.4261; 0.6715 0.9996 0.6960; 0.8349 0.2549 0.6839; 0.6623 0.2044 0.9215; 0.8362 0.4245 0.9375; 0.6823 0.5063 0.2004; 0.8235 0.7457 0.1924; 0.6729 0.6636 0.4261; 0.8342 0.9161 0.4442; 0.6890 0.5103 0.6754; 0.8373 0.7498 0.6873; 0.6678 0.6649 0.9392; 0.8582 0.9024 0.9286"}}, "run_times": ["one phase's search with PET-MAD, and its r²SCAN+rVV10 relaxations in our DFT code, 2 runs (96 atoms): 128 to 129 s each on 8 vCPUs (AMD EPYC).", "one phase's r²SCAN+rVV10 relaxations in our DFT code as a clamped film, with starts and steps from PET-MAD (96 atoms): 170 s on 8 vCPUs (Intel Xeon).", "one route's r²SCAN+rVV10 relaxations and elastic bands in our DFT code, with starts and steps from PET-MAD (96 atoms): 578 s on 8 vCPUs (AMD EPYC).", "r²SCAN+rVV10 single points in our DFT code, with a search for lower electronic states and Bader charges (96 atoms): 274 s on 8 vCPUs (AMD EPYC).", "the phases, bands and saddle relaxed again in r²SCAN, in our DFT code, with steps from PET-MAD (96 atoms): 427 s on 8 vCPUs (Intel Xeon).", "r²SCAN single points in our DFT code, with a search for lower electronic states (96 atoms): 88 s on 8 vCPUs (Intel Xeon).", "the phases, bands and saddle relaxed again in PBEsol, in our DFT code, with steps from PET-MAD (96 atoms): 462 s on 8 vCPUs (AMD EPYC).", "PBEsol single points in our DFT code, with a search for lower electronic states (96 atoms): 126 s on 8 vCPUs (Intel Xeon).", "the phases, bands and saddle relaxed again in LDA, in our DFT code, with steps from PET-MAD (96 atoms): 744 s on 8 vCPUs (Intel Xeon).", "LDA single points in our DFT code, with a search for lower electronic states (96 atoms): 31 s on 8 vCPUs (AMD EPYC).", "HSE06 single points in our DFT code, with a search for lower electronic states (96 atoms): 22 s on one H100."]}